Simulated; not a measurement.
{"formula": "NaAgGeBr4", "space_group": "Imma", "property": "relaxed structure and formation energy", "method": {"name": "r²SCAN+rVV10", "program": "dft"}, "notes": ["A learned potential took the relaxation's first steps, and DFT finished it. No distortion of lower symmetry was looked for, except any that an order of spins or orbitals brings, so the crystal may be unstable against one.", "The hull is built from a list of measured and predicted phases of these elements, in the same method. Most of those were relaxed by a learned potential and then loosely by DFT, which in a few left the potential's cell as it was.", "In our tests the cohesive energies of 22 transition metals missed by 0.4 eV per atom on average, and a compound carries its elements' errors in proportion.", "A label such as Br1 counts that element's sites, in the structure's order.", "The formation energy is relative to bcc Na, fcc Ag, diamond Ge and solid Br₂.", "Our list of phases has no other structure of this formula, so none was compared.", "r²SCAN+rVV10 puts Cu's and Ag's filled d levels too high, so such a compound's gap is typically 1 to 2 eV too narrow, and can close."], "structure": {"cell": {"a": 8.17, "b": 8.233, "c": 12.015}, "sites": [["Na", "4c", 0.25, 0.25, 0.25], ["Ag", "4e", 0, 0.25, 0.6363], ["Ge", "4a", 0, 0, 0], ["Br", "8h", 0, 0.0074, 0.2311], ["Br", "8i", 0.2404, 0.25, 1.0037]], "relaxed_in": "r²SCAN+rVV10", "before_relaxation": {"source": "a calculated one from the Alexandria database", "space_group": "Imma", "cell": {"a": 8.405, "b": 8.408, "c": 12.11}, "sites": [["Na", "4c", 0.25, 0.25, 0.25], ["Ag", "4e", 0, 0.25, 0.6366], ["Ge", "4a", 0, 0, 0], ["Br", "8h", 0, 0.0094, 0.232], ["Br", "8i", 0.2352, 0.25, 0.9998]]}}, "values": {"formation_energy_eV_per_atom": -0.842, "energy_above_hull_meV_per_atom": 38, "cohesive_energy_eV_per_atom": 2.88, "band_gap_eV": 2.54, "gap_is_direct": false, "least_direct_gap_eV": 2.71, "density_g_per_cm3": 4.3, "volume_Å3_per_atom": 28.86, "magnetic_order": "none", "dimensions_of_bonding": 3, "is_polar": false, "nearest_neighbours_Å": {"Ag–Br": 2.65, "Ge–Br": 2.78, "Na–Br": 2.87}, "neighbours": {"Na": "6 Br (4 at 2.87 and 2 at 2.96 Å) [NaBr₆ octahedron, angles 84 to 96°]", "Ag": "4 Br (2 at 2.65 and 2 at 2.71 Å) [AgBr₄ tetrahedron, angles 103 to 112°]", "Ge": "6 Br (2 at 2.78 and 4 at 2.85 Å) [GeBr₆ octahedron]", "Br1": "1 Ag at 2.65 Å, 1 Ge at 2.78 Å and 2 Na at 2.87 Å", "Br2": "1 Ag at 2.71 Å, 2 Ge at 2.85 Å and 1 Na at 2.96 Å"}, "lowest_mixture_of_other_formulas": [{"formula": "GeBr2", "space_group": "P2_1/c", "share_of_atoms": 0.429, "formation_energy_eV_per_atom": -0.563, "structure_is_from": "the Materials Project"}, {"formula": "AgBr", "space_group": "Fm-3m", "share_of_atoms": 0.286, "formation_energy_eV_per_atom": -0.436, "structure_is_from": "the Materials Project"}, {"formula": "NaBr", "space_group": "Fm-3m", "share_of_atoms": 0.286, "formation_energy_eV_per_atom": -1.8, "structure_is_from": "the Materials Project"}], "energy_above_that_mixture_meV_per_atom": 38}, "notes_on_the_results": {"notes": ["Through its 6 Br, Na shares edges with 2 Na and 4 Ge, and corners with 6 Ag. Through its 4 Br, Ag shares corners with 6 Na and 6 Ge. Through its 6 Br, Ge shares edges with 4 Na and 2 Ge, and corners with 6 Ag.", "No moments survive from a start with parallel spins.", "The band gap is indirect, from the zone-boundary point k = (0, 0, 1) to the zone-boundary point k = (0.5, 0, 0.5). The least direct gap lies at the zone-boundary point k = (0.5, 0, 0.5). Here k is in the reciprocal axes of the conventional cell."], "on_the_method": {"known_error": "On compounds with a large volume per atom in our tests, it missed measured formation enthalpies by 0.06 eV per atom and volumes by 1.7% on average. Its competing phases and elements may have used any of our builds. Put on one zero, their energies agreed within 0.13 meV per atom in nine of ten, but about one magnetic run in fifty ended in another state."}}, "run_times": {"relaxation_and_ground_state": ["The learned potential PET-MAD, first guess at the structure, which DFT may not use (14 atoms): 10 s on 4 vCPUs (AMD EPYC).", "r²SCAN+rVV10 single point (14 atoms, 3×3×3 k-mesh, spin-polarised): 15 s on 4 vCPUs (Intel Xeon).", "r²SCAN+rVV10 single point (14 atoms, 5×5×5 k-mesh): 6 s on 16 vCPUs (Intel Xeon).", "r²SCAN+rVV10 relaxation (14 atoms, 3×3×3 k-mesh, 6 steps): 12 s on 16 vCPUs (Intel Xeon).", "r²SCAN+rVV10 single point with band energies, 3 runs (14 atoms, 3×3×3 k-mesh): from 7 s (bands at 22 k-points) to 10 s (bands at 55 k-points) on 16 vCPUs (Intel Xeon), summing to 25 s.", "Together these used 13 vCPU-minutes."]}}